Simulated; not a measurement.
{"formula": "Fr2Mn3Cl8", "space_group": "C2/m", "property": "electric field gradients and quadrupole couplings", "method": {"name": "r²SCAN+U+rVV10 (U = 1.7 eV on Mn)", "program": "dft", "known_error": "In our tests on 74 crystals, none a known magnet or with a U, 83 quadrupole couplings lay typically 10% from the measured ones, but small ones can be far off, and in four salts with nearly degenerate d orbitals Fe's Mössbauer splittings were mostly 1.6 to 3 times too large."}, "notes": ["The gradients are for atoms at rest. Vzz is the tensor's principal value of largest size. A coupling is the size of eQVzz/h, for the isotope's tabulated quadrupole moment Q (Stone, IAEA, INDC(NDS)-0833, 2021). A site's number counts its element's sites in the structure's order.", "We haven't compared a gradient at Fr with measurement, so the known error doesn't cover it.", "The gradients are those of the magnetic state, whose order, uneven filling of the orbitals or slight distortion can give a site a gradient or an asymmetry that the structure's symmetry forbids. Where it makes a site's atoms differ, the largest is given. An NQR line leaves out the hyperfine field of that order, which would split it.", "The values leave out spin–orbit coupling.", "The remaining notes are on the crystal's structure and ground state.", "Nearly all the compounds of Fr from which the hull is built are copies of like elements' compounds, so a missing competing phase is likelier than usual.", "In our tests on five chlorides and bromides, the gap in r²SCAN with a U was up to 1.5 eV too narrow.", "r²SCAN+U+rVV10 can choose the wrong magnetic order, or give one to a crystal that really has none."], "structure": {"cell": {"a": 16.714, "b": 7.603, "c": 6.584, "beta": 106.39}, "sites": [["Fr", "4i", 0.2615, 0, 0.8286], ["Mn", "2a", 0, 0, 0], ["Mn", "4h", 0, 0.2599, 0.5], ["Cl", "4i", 0.0881, 0, 0.3925], ["Cl", "4i", 0.4027, 0, 0.5439], ["Cl", "8j", 0.0838, 0.2322, 0.8813]], "relaxed_in": "r²SCAN+U+rVV10 (U = 1.7 eV on Mn)", "starting_structure": "a guess, made by putting other elements into another crystal's structure, with its cell estimated from like compounds, by learned potentials and a fit to DFT's volumes"}, "values": {"sites": {"Fr": {"Vzz_1e21_V_per_m2": -31.1, "asymmetry": 0.28}, "Mn1": {"Vzz_1e21_V_per_m2": 2.74, "asymmetry": 0.18, "isotope": "55Mn", "quadrupole_coupling_size_MHz": 21.9, "highest_NQR_line_MHz": 6.51}, "Mn2": {"Vzz_1e21_V_per_m2": -1.89, "asymmetry": 0.57, "isotope": "55Mn", "quadrupole_coupling_size_MHz": 15.1, "highest_NQR_line_MHz": 4.28}, "Cl1": {"Vzz_1e21_V_per_m2": -1.69, "asymmetry": 0.12, "Vzz_axis": "at 50° to its shortest bond (to Mn)", "isotope": "35Cl", "quadrupole_coupling_size_MHz": 3.34, "highest_NQR_line_MHz": 1.68}, "Cl2": {"Vzz_1e21_V_per_m2": -7.07, "asymmetry": 0.29, "Vzz_axis": "at 86° to its shortest bond (to Mn)", "isotope": "35Cl", "quadrupole_coupling_size_MHz": 14.0, "highest_NQR_line_MHz": 7.08}, "Cl3": {"Vzz_1e21_V_per_m2": -6.52, "asymmetry": 0.46, "Vzz_axis": "at 85° to its shortest bond (to Mn)", "isotope": "35Cl", "quadrupole_coupling_size_MHz": 12.9, "highest_NQR_line_MHz": 6.66}}}, "ground_state": {"method": "r²SCAN+U+rVV10", "program": "dft", "energy_above_hull_meV_per_atom": 73, "magnetic_order": "antiferromagnetic"}, "notes_on_the_results": {"notes": ["By Löwdin's projections, Cl1's p orbital along the axis of Vzz holds 1.91 electrons, and the two across it 1.89 each on average; Cl2's p orbital along the axis of Vzz holds 1.96 electrons, and the two across it 1.87 each on average; Cl3's p orbital along the axis of Vzz holds 1.96 electrons, and the two across it 1.87 each on average. These counts move charge from anions to cations, so they compare only between sites with like neighbours, and to about 0.03 electron. In our tests an imbalance of under 0.2 electron followed the gradient poorly."]}, "run_times": {"this_property": ["r²SCAN+U+rVV10 single point with electric field gradients (26 atoms, 60 k-points, spin-polarised): 2.4 min on 16 vCPUs (Intel Xeon).", "r²SCAN+U+rVV10 single point (26 atoms, 60 k-points, spin-polarised): 2.4 min on 16 vCPUs (Intel Xeon).", "Together these used 77 vCPU-minutes."]}}